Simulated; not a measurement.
{"formula": "Tl2AgPaS4", "space_group": "P2/m", "property": "Bader charges", "method": {"name": "r²SCAN+rVV10, with Bader's analysis of the density", "program": "our DFT code", "known_error": "In our tests on over 100 crystals, our DFT code's and VASP's mean charges of an element differed by 0.01 e in the median, and by about 0.3 e at most, in perchlorates, where our DFT code's match a calculation with all the electrons."}, "notes": ["Sites are numbered by element in the order of the structure's list, and are given only where an element's atoms differ by 0.05 e or more.", "A Bader charge is not an oxidation state: in a salt it's usually smaller, and in an alloy it also counts how the atoms share the space.", "Our own script averages the atoms' charges, and gives any maximum of the density on a bond between two like atoms of a non-metal or metalloid to those atoms.", "The values leave out spin–orbit coupling.", "The remaining notes are on the crystal's structure and ground state.", "Few compounds of Pa have been made, so a missing competing phase is likelier than usual.", "r²SCAN+rVV10 puts Cu's and Ag's filled d levels too high, so such a compound's gap is typically 0.6 to 1.1 eV too narrow, and can close.", "With spin–orbit coupling a gap in r²SCAN+rVV10 is usually too narrow, so it needn't be nearer the real one than the gap without."], "structure": {"cell": {"a": 6.418, "b": 4.09, "c": 7.863, "beta": 107.32}, "sites": [["Tl", "1a", 0, 0, 0], ["Tl", "1e", 0.5, 0.5, 0], ["Ag", "1f", 0, 0.5, 0.5], ["Pa", "1g", 0.5, 0, 0.5], ["S", "2m", 0.2558, 0, 0.7055], ["S", "2n", 0.2741, 0.5, 0.3008]], "relaxed_in": "r²SCAN+rVV10", "starting_structure": "a calculated one from the Alexandria database"}, "values": {"mean_charges_e": {"Tl": 0.6, "Ag": 0.49, "Pa": 2.3, "S": -1.0}, "charges_of_unlike_sites_e": {"S1": -0.96, "S2": -1.04}, "mean_basin_volumes_Å3": {"Tl": 28.3, "Ag": 18.6, "Pa": 18.9, "S": 25.7}}, "ground_state": {"method": "r²SCAN+rVV10", "program": "our DFT code", "energy_above_hull_meV_per_atom": 0, "magnetic_order": "none"}, "run_times": {"this_property": ["Our DFT code, r²SCAN+rVV10 single point with Bader charges (8 atoms, 200 k-points): 52 s on 4 vCPUs (Intel Xeon)."]}}